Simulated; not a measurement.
{"material": "amorphous SiO₂/largely crystalline HfO₂ with an oxide layer of 75% Sn and 25% W", "family": "dipole layers between amorphous silica and largely crystalline hafnia", "design": {"dopant": "Sn", "codopant": "W", "share": 25}, "added_cations_1e14_per_cm2": {"Sn": 5.44, "W": 1.81}, "method": "Learned potentials made this structure. NEP89 quenched the two films, and PET-MAD relaxed them, and then, with every mass set to 25 u, melted the middle of the stack at 5000 K, held it at 3200 K for 4.5 ps, cooled it to 1400 K in 9 ps and then to 100 K, and relaxed it. r²SCAN at 500 eV (PAW, Γ point, dipole correction) then relaxed it for up to 12 steps, towards 0.12 eV/Å. Atoms tagged 0 stayed where the potentials put them, and those tagged 2 moved as one body. The undoped stacks' and crystalline oxides' values were calculated beforehand in the DFT code, with the same PAW files. A threshold shift is the vacuum step of a blank, which is the same stack with a layer of HfO₂, less this stack's.", "check_against_measurements": "This method missed its check: for six elements, differences between mean shifts were 0.32 V off, where 0.25 was allowed and predicting no change gives 0.44. That supports a large change's direction, and not its size. The other quantities are unchecked. No measured shift was compared for Sn. No measured shift was compared for W.", "limits": "There is no silicon channel, gate metal or fixed charge, and the layer was put at the interface by hand. The potentials have no explicit long-range electrostatics. PET-MAD's energies favour large dipoles more than r²SCAN's do, so it probably exaggerates differences between layers. The slab's free faces can set its gap. The melt's height is fixed by an assumed volume for each oxide, which the added thickness mostly repeats.", "note": "This is one small glass. Its step scatters from glass to glass by 0.6 to 1.2 V, depending on the layer, so only the mean of many is a prediction. A state's shares are as the DFT code divides it among the atoms, and another division would give other shares.", "zero_of_the_shifts": "The blank only adds HfO₂ to HfO₂, which should shift nothing, yet its vacuum step lies 0.26 ± 0.05 V from that of the stack with no layer, for an unknown cause. So the zero of these shifts is unsure by about that much, and those from the blank were mostly more negative than the measured ones. This layer's mean shift is negative from the blank and positive from the stack with no layer, so the calculation doesn't show which way it moves a threshold.", "threshold_shift_of_all_cells_V": {"mean": -0.111, "standard_error": 0.076, "cells": 116, "mean_from_the_stack_with_no_layer": 0.153}, "left_out_of_the_mean_because": "the gap was under 0.2 eV", "r2SCAN": {"vacuum_step_hafnia_less_silica_eV": -0.893, "slab_gap_eV": 0.025, "highest_filled_state_shares": {"Si": 0.05, "O": 0.95, "Hf": 0.0, "Sn": 0.0, "W": 0.0}, "lowest_empty_state_shares": {"Si": 0.01, "O": 0.96, "Hf": 0.02, "Sn": 0.01, "W": 0.01}, "threshold_shift_V": -0.503, "largest_force_left_eV_per_angstrom": 0.299, "dopants": {"Sn": {"effective_coordination_number": 4.46, "oxygen_bond_angstrom": 2.04, "share_of_its_oxygens_on_Si": 0.22, "share_of_its_oxygens_on_Hf": 0.65}, "W": {"effective_coordination_number": 4.86, "oxygen_bond_angstrom": 1.86, "share_of_its_oxygens_on_Si": 0.3, "share_of_its_oxygens_on_Hf": 0.5}}, "Si_O_Si_bridges": 44, "oxygens_on_one_Si": 8, "O_O_bonds": 0}, "structure_from_the_learned_potentials": {"cell_angstrom": [10.5, 10.5, 30.0], "elements": "Si O O Si O O O O O O O O O O Si O O O O Si O Si O Si O O O Si O O Si O Si Si O O O O O Si O O Si Si Si Si Si O O O O O O Si Si O O O Si Si Si Si O O O O O O Si Si O O O O Hf O O Hf Hf O O Hf O O O O O Hf Hf O O Hf Hf O O Hf O O O O O Hf O O O Hf Hf Hf O O Hf O O O Hf O O O O O O O O Hf O Hf Hf Hf Hf O O O O O O O O Hf Hf Hf Hf O O O Sn Sn O W O O O Sn O O Sn Sn O O O O O O O O O W Sn O O O", "tags": "10011111001101001000000010101101100110010001010000011001001111001111100122122122222111111222112121112121222112121222112211221121211122121222111111111111111111111111111111", "positions_angstrom": [[4.926, 5.157, 9.987], [6.033, 1.217, 6.475], [3.886, 8.082, 8.791], [1.708, 4.869, 10.779], [1.65, 0.794, 12.411], [2.893, 4.569, 13.809], [10.5, 0.781, 9.493], [5.94, 3.927, 10.396], [4.447, 2.524, 8.202], [1.002, 2.716, 5.438], [1.5, 3.473, 11.577], [7.559, 1.909, 11.181], [8.086, 0.843, 8.161], [1.519, 7.911, 9.931], [3.244, 1.565, 8.732], [6.092, 9.52, 8.007], [0.427, 5.022, 9.749], [9.304, 9.105, 8.21], [6.905, 5.936, 6.204], [1.547, 9.244, 6.042], [5.449, 5.414, 8.454], [9.769, 4.477, 8.671], [0.288, 3.91, 7.571], [2.596, 6.413, 6.165], [7.163, 10.304, 12.771], [10.462, 9.365, 5.763], [8.35, 9.959, 10.41], [6.982, 0.121, 7.178], [3.359, 8.106, 11.9], [3.281, 4.899, 10.149], [2.14, 1.703, 6.053], [5.985, 3.122, 13.744], [4.948, 7.954, 11.572], [4.805, 9.402, 8.978], [7.857, 9.764, 6.109], [8.653, 3.711, 9.635], [0.729, 8.808, 12.115], [8.753, 5.523, 7.981], [1.642, 5.239, 5.567], [2.357, 2.089, 11.741], [5.622, 3.816, 6.303], [9.032, 7.354, 6.146], [8.516, 5.862, 6.417], [8.154, 0.508, 11.714], [4.952, 2.414, 6.651], [0.455, 10.307, 12.863], [9.152, 8.893, 6.575], [4.192, 6.049, 6.146], [2.104, 0.169, 5.501], [2.278, 7.878, 5.46], [9.487, 4.816, 5.556], [2.89, 1.784, 10.251], [10.354, 2.89, 17.326], [5.515, 5.344, 6.818], [2.284, 7.912, 8.543], [5.326, 9.172, 10.516], [2.138, 6.531, 7.72], [2.01, 1.713, 7.689], [9.224, 0.055, 9.042], [1.836, 7.758, 11.526], [7.345, 4.057, 13.669], [7.489, 3.494, 10.776], [3.814, 0.082, 8.569], [1.738, 9.137, 7.646], [7.746, 4.395, 12.11], [9.616, 0.554, 12.364], [5.254, 6.49, 10.892], [3.666, 2.37, 12.641], [7.267, 8.776, 13.365], [0.465, 4.179, 5.981], [3.65, 2.209, 5.704], [5.818, 8.123, 12.935], [7.262, 10.163, 24.495], [2.014, 3.152, 24.512], [7.497, 8.359, 20.42], [2.015, 10.157, 24.5], [4.458, 6.649, 24.561], [2.342, 8.456, 20.432], [5.887, 3.152, 23.021], [9.702, 3.156, 24.558], [7.262, 3.159, 24.489], [0.642, 10.157, 23.029], [9.704, 6.659, 24.552], [8.725, 6.689, 20.741], [7.722, 8.82, 14.943], [9.119, 1.434, 19.13], [3.978, 4.781, 18.926], [4.986, 3.013, 19.072], [7.538, 5.014, 20.396], [2.014, 6.659, 24.511], [4.458, 3.147, 24.556], [0.644, 3.158, 23.038], [2.486, 4.906, 20.375], [6.303, 1.226, 18.925], [10.027, 4.907, 22.743], [2.684, 5.771, 15.516], [2.051, 8.405, 22.549], [0.873, 10.144, 20.875], [8.633, 10.094, 20.709], [0.922, 3.05, 20.886], [7.299, 8.406, 22.544], [10.186, 6.679, 19.27], [10.025, 8.408, 22.737], [3.806, 1.355, 18.846], [2.054, 4.909, 22.556], [8.557, 8.407, 24.126], [3.306, 1.4, 24.134], [7.602, 1.404, 20.452], [4.614, 4.776, 15.491], [7.3, 4.915, 22.54], [2.339, 1.379, 20.387], [4.457, 10.149, 24.559], [8.288, 4.793, 16.58], [9.704, 10.157, 24.552], [8.554, 1.407, 24.123], [7.297, 1.408, 22.537], [0.634, 2.194, 14.994], [3.448, 6.762, 20.404], [10.026, 1.41, 22.739], [4.771, 1.4, 22.737], [6.154, 10.141, 20.958], [6.146, 6.655, 20.882], [4.776, 4.903, 22.746], [3.306, 8.399, 24.134], [8.606, 3.236, 20.722], [4.805, 6.728, 18.747], [8.554, 4.907, 24.126], [10.051, 10.127, 19.231], [5.888, 10.153, 23.026], [0.906, 6.778, 20.905], [6.467, 5.278, 18.711], [1.049, 4.958, 19.038], [2.05, 1.412, 22.549], [4.774, 8.401, 22.743], [3.427, 3.086, 20.607], [7.264, 6.658, 24.505], [0.148, 7.652, 16.605], [0.645, 6.658, 23.034], [5.893, 6.653, 23.031], [3.309, 4.9, 24.139], [10.136, 3.263, 19.311], [3.446, 10.149, 20.743], [1.059, 8.441, 18.853], [2.278, 10.292, 16.542], [9.981, 3.777, 15.589], [2.141, 8.384, 16.954], [8.985, 8.361, 18.908], [6.487, 5.009, 16.504], [9.089, 4.985, 18.999], [5.893, 3.421, 17.181], [1.545, 6.176, 11.779], [4.95, 10.18, 19.269], [8.622, 3.278, 14.256], [3.588, 2.259, 15.432], [9.079, 7.797, 10.752], [0.914, 1.193, 16.649], [1.11, 1.202, 18.775], [5.791, 6.636, 16.852], [6.122, 3.203, 20.762], [0.251, 9.897, 14.401], [0.844, 5.155, 15.61], [2.561, 7.638, 15.077], [6.914, 5.303, 14.598], [8.44, 7.958, 12.619], [9.862, 10.374, 17.066], [4.152, 3.318, 14.21], [9.556, 8.968, 15.684], [6.103, 8.483, 18.949], [3.048, 6.587, 17.418], [3.641, 8.721, 18.59]]}, "structure_after_r2SCAN": {"cell_angstrom": [10.5, 10.5, 30.0], "elements": "Si O O Si O O O O O O O O O O Si O O O O Si O Si O Si O O O Si O O Si O Si Si O O O O O Si O O Si Si Si Si Si O O O O O O Si Si O O O Si Si Si Si O O O O O O Si Si O O O O Hf O O Hf Hf O O Hf O O O O O Hf Hf O O Hf Hf O O Hf O O O O O Hf O O O Hf Hf Hf O O Hf O O O Hf O O O O O O O O Hf O Hf Hf Hf Hf O O O O O O O O Hf Hf Hf Hf O O O Sn Sn O W O O O Sn O O Sn Sn O O O O O O O O O W Sn O O O", "tags": "10011111001101001000000010101101100110010001010000011001001111001111100122122122222111111222112121112121222112121222112211221121211122121222111111111111111111111111111111", "positions_angstrom": [[4.923, 5.195, 9.985], [6.033, 1.217, 6.475], [3.886, 8.082, 8.791], [1.702, 4.91, 10.764], [1.689, 0.794, 12.37], [3.165, 4.969, 13.413], [10.483, 0.766, 9.499], [5.917, 3.939, 10.392], [4.447, 2.524, 8.202], [1.002, 2.716, 5.438], [1.511, 3.509, 11.562], [7.531, 1.927, 11.138], [8.086, 0.843, 8.161], [1.506, 7.919, 9.914], [3.244, 1.565, 8.732], [6.092, 9.52, 8.007], [0.404, 5.032, 9.753], [9.304, 9.105, 8.21], [6.905, 5.936, 6.204], [1.547, 9.244, 6.042], [5.449, 5.414, 8.454], [9.769, 4.477, 8.671], [0.288, 3.91, 7.571], [2.596, 6.413, 6.165], [7.182, 10.389, 12.768], [10.462, 9.365, 5.763], [8.345, 9.967, 10.4], [6.982, 0.121, 7.178], [3.361, 8.094, 11.862], [3.275, 4.957, 10.145], [2.14, 1.703, 6.053], [5.99, 3.396, 13.66], [4.963, 7.986, 11.58], [4.805, 9.402, 8.978], [7.857, 9.764, 6.109], [8.645, 3.644, 9.545], [0.719, 8.843, 12.055], [8.753, 5.523, 7.981], [1.642, 5.239, 5.567], [2.354, 2.124, 11.748], [5.622, 3.816, 6.303], [9.032, 7.354, 6.146], [8.516, 5.862, 6.417], [8.16, 0.544, 11.68], [4.952, 2.414, 6.651], [0.457, 10.33, 12.799], [9.152, 8.893, 6.575], [4.192, 6.049, 6.146], [2.104, 0.169, 5.501], [2.278, 7.878, 5.46], [9.487, 4.816, 5.556], [2.931, 1.821, 10.268], [10.723, 3.577, 16.749], [5.515, 5.344, 6.818], [2.284, 7.912, 8.543], [5.336, 9.188, 10.514], [2.138, 6.531, 7.72], [2.01, 1.713, 7.689], [9.19, 0.032, 9.039], [1.827, 7.784, 11.501], [7.382, 4.253, 13.491], [7.478, 3.49, 10.676], [3.814, 0.082, 8.569], [1.738, 9.137, 7.646], [7.835, 4.448, 11.945], [9.65, 0.625, 12.261], [5.287, 6.51, 10.913], [3.624, 2.471, 12.731], [7.277, 8.872, 13.392], [0.465, 4.179, 5.981], [3.65, 2.209, 5.704], [5.818, 8.215, 12.948], [7.512, 10.896, 23.937], [2.264, 3.885, 23.954], [7.741, 9.101, 19.834], [2.264, 10.89, 23.942], [4.707, 7.382, 24.003], [2.582, 9.159, 19.929], [6.136, 3.885, 22.462], [9.951, 3.889, 24.0], [7.511, 3.893, 23.93], [0.891, 10.891, 22.47], [9.953, 7.392, 23.994], [8.992, 7.453, 20.0], [7.766, 8.998, 14.951], [9.359, 2.178, 18.59], [4.267, 5.495, 18.449], [5.187, 3.673, 18.619], [7.831, 5.753, 19.833], [2.264, 7.392, 23.952], [4.707, 3.88, 23.998], [0.893, 3.892, 22.479], [2.713, 5.62, 19.86], [6.526, 1.937, 18.407], [10.276, 5.64, 22.185], [2.852, 6.298, 15.143], [2.3, 9.138, 21.99], [1.147, 10.912, 20.349], [8.89, 10.78, 20.121], [1.185, 3.792, 20.304], [7.548, 9.14, 21.985], [10.502, 7.379, 18.545], [10.275, 9.141, 22.179], [4.027, 2.028, 18.318], [2.303, 5.643, 21.997], [8.806, 9.14, 23.567], [3.556, 2.133, 23.575], [7.85, 2.139, 19.909], [4.745, 5.286, 15.18], [7.55, 5.648, 21.981], [2.584, 2.075, 19.877], [4.707, 10.883, 24.001], [8.472, 5.671, 16.07], [9.953, 10.89, 23.993], [8.803, 2.14, 23.564], [7.547, 2.141, 21.979], [0.803, 2.667, 14.39], [3.699, 7.465, 19.924], [10.275, 2.144, 22.18], [5.02, 2.134, 22.179], [6.416, 10.858, 20.385], [6.389, 7.383, 20.282], [5.025, 5.636, 22.188], [3.556, 9.132, 23.576], [8.893, 4.014, 20.143], [5.067, 7.451, 18.34], [8.803, 5.64, 23.567], [10.336, 10.894, 18.71], [6.137, 10.886, 22.468], [1.159, 7.482, 20.296], [6.748, 6.052, 18.14], [1.294, 5.669, 18.464], [2.3, 2.145, 21.991], [5.024, 9.134, 22.185], [3.68, 3.791, 20.098], [7.513, 7.392, 23.946], [0.365, 7.998, 16.46], [0.894, 7.391, 22.476], [6.142, 7.386, 22.473], [3.559, 5.634, 23.581], [10.41, 3.955, 18.726], [3.714, 10.842, 20.202], [1.293, 9.253, 18.368], [2.567, 10.849, 15.958], [10.226, 4.276, 14.998], [2.328, 8.998, 16.496], [9.141, 9.145, 18.079], [6.594, 5.685, 16.111], [9.326, 5.67, 18.295], [6.172, 4.059, 16.781], [1.484, 6.215, 11.753], [5.18, 10.872, 18.722], [8.587, 3.513, 14.238], [3.361, 3.007, 15.493], [9.061, 7.763, 10.783], [1.294, 1.831, 16.11], [1.378, 1.916, 18.232], [5.802, 7.287, 16.325], [6.409, 3.926, 20.21], [0.208, 9.927, 14.317], [0.992, 5.728, 14.911], [2.781, 8.152, 14.673], [7.044, 5.686, 14.196], [8.415, 8.032, 12.619], [10.209, 11.058, 16.62], [4.154, 3.658, 14.069], [9.523, 9.341, 15.837], [6.348, 9.213, 18.374], [3.131, 7.169, 17.008], [3.886, 9.352, 18.06]]}, "run_times": ["melt and quench of 2 cells with the learned potential PET-MAD, 64 runs (170 atoms): 2,104 to 5,144 s each on 4 vCPUs (AMD EPYC, Intel Xeon).", "r²SCAN relaxation, 128 runs (170 atoms): 124 to 938 s each on 16 vCPUs (AMD EPYC, Intel Xeon).", "HSE06 single point, 3 runs (170 atoms): 432 to 1,078 s each on 16 vCPUs (AMD EPYC, Intel Xeon)."]}